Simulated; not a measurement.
{"formula": "W2O3(PO4)2", "space_group": "P2_1/m", "property": "orbital make-up of the electronic states", "method": {"name": "r²SCAN, with Löwdin's projections of the states", "program": "our DFT code", "known_error": "In our tests on 61 crystals, our DFT code and VASP agreed within 0.05 eV on a centre and 1 point on a share nine times in ten, but another choice of orbitals often changes a share by 10 to 60% of itself, and typically moves a centre by 0.1 eV, or by 0.3 for an early metal's d and 0.7 for a metal's p."}, "notes": ["Our DFT code projects the states on free atoms' orbitals, made orthogonal by Löwdin's method, and our own script averages over energy, so counts and shares are approximate.", "A shell's centre is the mean energy of the middle 80% of its filled states, over all its element's atoms, and its marks are the means around their 10% and 90% points. Its count includes its share of the bonds, so a formally empty shell has one too.", "What a shell has below the lowest energy that is counted, as in the 2s bands of N, O and F, is left out, so its count can be short.", "Energies are from the valence-band top, and states are counted down to −12 eV. A shell may have gaps between its marks, so its centre is a mean and needn't be a level. Weight in a distant band can pull a mark far out, and the centre too.", "The shares of the highest filled and the lowest empty state are means over any states that are degenerate with them. Those within 0.3 eV can differ, since a flatter band nearby can outweigh that state.", "The rest of the states lies in shells that aren't named, such as most elements' outer s, or in no orbital, as between the atoms. Most metals' empty p shells aren't projected on, so their neighbours' counts and shares take in part of that weight.", "These states are calculated without spin–orbit coupling, which would split W 5d.", "The remaining notes are on the crystal's structure and ground state.", "The gap in r²SCAN is typically 20 to 30% too narrow, by our tests."], "caution": "The crystal's structure or ground state is in some doubt; see the notes after the results.", "structure": {"cell": {"a": 7.844, "b": 12.541, "c": 7.853, "beta": 92.47}, "sites": [["W", "2e", 0.3601, 0.25, 0.6989], ["W", "2e", 0.6353, 0.25, 0.3086], ["W", "4f", 0.1535, 0.0032, 0.1905], ["P", "2e", 0.073, 0.25, 0.3464], ["P", "2e", 0.7502, 0.25, 0.8952], ["P", "4f", 0.2513, 0.0044, 0.6154], ["O", "2a", 0, 0, 0], ["O", "2e", 0.2067, 0.25, 0.8432], ["O", "2e", 0.2082, 0.25, 0.4938], ["O", "2e", 0.4496, 0.25, 0.1901], ["O", "2e", 0.555, 0.25, 0.8521], ["O", "2e", 0.5603, 0.25, 0.5177], ["O", "2e", 0.7782, 0.25, 0.0857], ["O", "2e", 0.8964, 0.25, 0.4127], ["O", "4f", 0.0742, 0.0267, 0.6692], ["O", "4f", 0.1044, 0.1514, 0.2346], ["O", "4f", 0.1693, 0.6523, 0.1869], ["O", "4f", 0.2617, 0.5043, 0.42], ["O", "4f", 0.3312, 0.5952, 0.6976], ["O", "4f", 0.3332, 0.0253, 0.0855], ["O", "4f", 0.373, 0.0977, 0.6686]], "relaxed_in": "r²SCAN", "starting_structure": "a calculated one from the Open Quantum Materials Database"}, "values": {"filled_shells": {"W 5d": {"electrons_per_atom": 3.1, "centre_eV": -4.17, "lower_mark_eV": -7.5, "upper_mark_eV": -1.9}, "P 3p": {"electrons_per_atom": 1.0, "centre_eV": -5.37, "lower_mark_eV": -7.3, "upper_mark_eV": -2.1}, "O 2p": {"electrons_per_atom": 4.9, "centre_eV": -2.78, "lower_mark_eV": -6.7, "upper_mark_eV": -0.5}}, "shares_within_0.3_eV_of_the_valence_band_top_percent": {"O 2p": 98, "W 5d": 1, "the rest": 1}, "shares_within_0.3_eV_of_the_conduction_band_bottom_percent": {"W 5d": 72, "O 2p": 21, "P 3p": 3, "the rest": 4}, "shares_of_the_highest_filled_state_percent": {"O 2p": 99, "the rest": 1}, "shares_of_the_lowest_empty_state_percent": {"W 5d": 73, "O 2p": 20, "P 3p": 4, "the rest": 4}}, "ground_state": {"method": "r²SCAN", "program": "our DFT code", "energy_above_hull_meV_per_atom": 5, "magnetic_order": "none"}, "notes_on_the_results": {"notes": ["The remaining notes are on the crystal's structure and ground state.", "The crystal lies 5 meV per atom above another structure of this formula, one from the Materials Project in space group Pnma."]}, "run_times": {"this_property": ["Our DFT code, r²SCAN single point with density of states (60 atoms, 48 k-points, 245-point k-mesh for the density of states): 3.7 min on 16 vCPUs (Intel Xeon)."]}}